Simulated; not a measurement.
{"formula": "BaAg2In", "space_group": "R-3m", "property": "optical response and colour of a metal", "method": {"name": "r²SCAN", "program": "dft", "known_error": "In our tests on 21 metals, its reflectance near 633 nm missed the measured one by 4 percentage points in the median, but by 19 to 28 in copper, TiN and AuAl₂, and in an earlier test by 38 in VN."}, "notes": ["The spectrum is that of independent particles, without local fields or spin–orbit coupling. The free electrons' damping isn't calculated, but taken as 0.1 eV. The transitions between bands are smeared by 0.1 eV, and their lifetimes, which would smooth peaks and dips, are left out.", "A reflectance is a flat surface's at normal incidence, and the colour is that of its mirror reflection in daylight. They and ε are means over polarisations. The film is free-standing and has that mean ε, and the sunlight is AM1.5G. The sphere is far smaller than the wavelength, and a value for a range is a mean over photon energy. The dip is the lowest clear local minimum from 390 to 750 nm, and its place is only rough.", "r²SCAN puts the filled d bands of Ag too high, so any transitions from them begin too low, in a true metal by some tenths of an eV. These are the figures of the magnetic order that is given, and can change much with that order. The plasma energy and colour can be far off if the moments are false.", "The lowest plasmon is taken as the first energy at which ε₁ rises through zero with an ε₂ under 2, or under 5 if that zero is sharp. The strongest peak of energy loss can lie far higher."], "caution": "The crystal's structure or ground state is in some doubt; see the notes after the results.", "structure": {"cell": {"a": 4.842, "c": 17.089}, "sites": [["Ba", "3a", 0, 0, 0], ["Ag", "6c", 0, 0, 0.1962], ["In", "3b", 0, 0, 0.5]], "relaxed_in": "r²SCAN", "starting_structure": "a calculated one from the Alexandria database"}, "values": {"unscreened_plasma_energy_of_free_electrons_eV": 4.78, "least_unscreened_plasma_energy_over_polarisations_eV": 2.19, "polarisation_of_plasmon_and_onset": "across c", "lowest_plasmon_eV": 7.79, "interband_onset_eV": null, "reflectance_percent": {"450 nm": 36, "550 nm": 61, "633 nm": 61, "650 nm": 62}, "permittivity_at_633_nm": {"ε1": -7.3, "ε2": 9.6}, "dip_in_reflectance": {"wavelength_nm": 420, "reflectance_percent": 27}, "interband_ε2": {"0.5 eV": 51, "0.75 eV": 31, "1 eV": 22, "1.25 eV": 15, "1.5 eV": 13, "2 eV": 9.0, "3 eV": 5.2, "5 eV": 4.2}, "plasmonic_quality_−ε1/ε2_at_633_nm": 0.76, "colour_CIELAB": {"L*": 82, "a*": -7, "b*": 23, "C*": 24}, "sunlight_absorbed_by_an_opaque_piece_percent": 38, "daylight_through_a_10_nm_film_percent": 51, "width_of_hyperbolic_range_eV": 0.0, "absorption_of_a_small_sphere_in_water_um2_per_um3": {"400 to 700 nm": 36, "700 to 1350 nm": 5.6}, "mean_interband_ε2_from_800_to_2500_nm": 25}, "ground_state": {"method": "r²SCAN", "program": "dft", "energy_above_hull_meV_per_atom": 46, "magnetic_order": "ferromagnetic", "kind_of_order_is_decided_in_this_method": false}, "notes_on_the_results": {"notes": ["The free electrons' plasma energy is 4.78 eV (5.6 across c and 2.2 along c). The plasmon is given for light polarised across c, where the crystal conducts best. That polarisation's ε₁ first rises through zero at 2.90 eV, but with an ε₂ of 3.8 that is too damped to count as a plasmon. With such a loss a zero counts only if its width is under a fifth of its energy, and this one's width is 0.82 eV. The lowest zero that is sharp, or has little loss, is the plasmon at 7.79 eV. By axis, the lowest plasmons are: 7.79 eV (a zero at 2.90 eV is too damped) across c and none under 8 eV (a zero at 0.40 eV is too damped) along c.", "Up to 8 eV, the mean ε₂ of the transitions between bands has local peaks of 52 at 0.5 eV and 9.3 at 3.5 eV. For light polarised across c, the ε₂ of the transitions between bands is already over 1 at 0.3 eV, the lowest energy that is looked at, so no onset is given. A clear window, in which it stays under 1 just above the plasmon, is looked for only where the plasmon lies under 5 eV.", "At 633 nm, by axis, ε is −9.9 + 9.5i across c and −2.2 + 9.9i along c. Depending on the polarisation, it reflects 68% across c and 47% along c, a contrast of 21 points.", "Between 0.5 and 5 eV, a small sphere of it in water absorbs with its most prominent peak at 2.63 eV, where its cross-section for each volume is 70 μm² per μm³ and ε is −3.2 + 3.0i for the polarisation that absorbs most. The sphere's plasmon needs ε₁ near −3.5 and a small ε₂.", "From 0.40 eV to 1.61 eV, ε₁ is negative for one polarisation and positive for another, and that is the widest of several such stretches. But to count as hyperbolic it has to be larger in size than ε₂ in both, and no such range is 0.05 eV wide. Within that stretch it comes nearest at 0.62 eV, where ε is −83 + 71i across c and 12 + 21i along c.", "The remaining notes are on the crystal's structure and ground state.", "The magnetic order is undecided, since no order with opposed spins was tried. DFT often gives a metal weak moments that the real one lacks, so this one's may not be real."]}, "run_times": {"this_property": ["r²SCAN single point with independent-particle optics (4 atoms, 1,936 k-points, 968-point k-mesh for the optics, 69 bands, k·p interpolation between the k-points, spin-polarised): 34 s on 16 vCPUs (AMD EPYC)."]}}